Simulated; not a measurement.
{"formula": "C10H8Cl2N2OSV", "space_group": "P-1", "property": "relaxed structure and formation energy", "method": {"name": "r²SCAN+rVV10", "program": "dft", "known_error": "On molecular and organic crystals with hydrogen in our tests, none with a Hubbard U, it put 14 formation energies 0.1 eV per atom below their measured enthalpies, and made volumes 5% too small, on average. Its competing phases and elements may have used any of our builds. Put on one zero, their energies agreed within 0.13 meV per atom in nine of ten, but about one magnetic run in fifty ended in another state."}, "notes": ["The hull is built from a list of measured and predicted phases of these elements, in the same method. Most of those were relaxed by a learned potential and then loosely by DFT, which in a few left the potential's cell as it was.", "In our tests the cohesive energies of 22 transition metals missed by 0.4 eV per atom on average, and a compound carries its elements' errors in proportion.", "The formation energy leaves out zero-point energy, which matters with so much hydrogen.", "The cohesive energy is relative to free atoms, and not to free molecules.", "An organic compound can lie far above the hull and still keep, since its bonds change only over high barriers.", "The groups are judged by their atoms' distances, and leave out bonds to metals.", "A label such as N1 counts that element's sites, in the structure's order.", "Our list of phases has no other structure of this formula, so none was compared.", "Without a U, the gap in r²SCAN+rVV10 of a compound with moments on an open d shell can be several times too narrow.", "r²SCAN+rVV10 can choose the wrong magnetic order, or give one to a crystal that really has none."], "caution": "Some of these results are doubtful; see the notes after them.", "values": {"formation_energy_eV_per_atom": -0.303, "energy_above_hull_meV_per_atom": 263, "cohesive_energy_eV_per_atom": 5.06, "band_gap_eV": 1.8, "gap_is_direct": true, "least_direct_gap_eV": 1.8, "density_g_per_cm3": 1.79, "volume_Å3_per_atom": 12.09, "magnetic_order": "antiferromagnetic", "kind_of_order_is_decided_in_this_method": false, "net_moment_μB_per_formula_unit": 0.0, "covalent_groups_of_non_metals_per_formula_unit": {"C10H8N2S": 1}, "dimensions_of_bonding": 0, "is_polar": false, "nearest_neighbours_Å": {"H–C": 1.08, "N–C": 1.34, "V–O": 1.58, "C–S": 1.78, "V–Cl": 2.31}, "neighbours": {"N1 and N2": "2 C at 1.34 Å (119° apart) and 1 V at 2.09 Å", "H1, H2, H3, H4, H5, H6, H7 and H8": "1 C at 1.08 Å", "V": "1 O at 1.58 Å, 2 N at 2.09 Å and 2 Cl at 2.31 and 2.33 Å [VON₂Cl₂ square pyramid]", "C1 and C10": "1 H at 1.08 Å, 1 N at 1.34 Å and 1 C at 1.38 Å (N–C–C 122°)", "C2, C4, C5, C6, C7 and C8": "1 H at 1.08 Å and 2 C at 1.38 to 1.39 Å (C–C–C 118 to 119°)", "C3 and C9": "1 N at 1.34 Å, 1 C at 1.38 to 1.39 Å (N–C–C 122°) and 1 S at 1.78 Å", "O": "1 V at 1.58 Å", "S": "2 C at 1.78 Å (97° apart)", "Cl1 and Cl2": "1 V at 2.31 to 2.33 Å"}, "lowest_mixture_of_other_formulas": [{"formula": "NH4Cl", "space_group": "P-43m", "share_of_atoms": 0.48, "formation_energy_eV_per_atom": -0.706, "structure_is_from": "the Materials Project"}, {"formula": "C", "share_of_atoms": 0.4}, {"formula": "V4O7", "space_group": "P-1", "share_of_atoms": 0.063, "formation_energy_eV_per_atom": -2.725, "structure_is_from": "the Materials Project"}, {"formula": "V5S8", "space_group": "C2/m", "share_of_atoms": 0.031, "formation_energy_eV_per_atom": -1.218, "structure_is_from": "the Materials Project"}, {"formula": "VS4", "space_group": "C2/c", "share_of_atoms": 0.026, "formation_energy_eV_per_atom": -0.661, "structure_is_from": "the Materials Project"}], "energy_above_that_mixture_meV_per_atom": 263}, "structure": {"cell": {"a": 7.289, "b": 7.73, "c": 12.504, "alpha": 75.14, "beta": 78.17, "gamma": 63.14}, "sites": [["N", "2i", 0.1615, 0.4205, 0.1906], ["N", "2i", 0.3279, 0.3676, 0.3824], ["H", "2i", 0.0572, 0.2167, 0.1829], ["H", "2i", 0.0671, 0.0869, 0.8907], ["H", "2i", 0.1693, 0.6693, 0.6138], ["H", "2i", 0.2003, 0.8284, 0.4138], ["H", "2i", 0.2619, 0.5304, 0.9027], ["H", "2i", 0.2352, 0.3092, 0.6595], ["H", "2i", 0.3231, 0.1746, 0.9421], ["H", "2i", 0.3354, 0.128, 0.5054], ["V", "2i", 0.4395, 0.2097, 0.252], ["C", "2i", 0.0225, 0.3724, 0.1649], ["C", "2i", 0.0434, 0.239, 0.8776], ["C", "2i", 0.1275, 0.6107, 0.1715], ["C", "2i", 0.1543, 0.4857, 0.8822], ["C", "2i", 0.1867, 0.289, 0.9047], ["C", "2i", 0.2112, 0.584, 0.549], ["C", "2i", 0.2294, 0.6741, 0.4383], ["C", "2i", 0.2477, 0.3861, 0.5747], ["C", "2i", 0.2862, 0.5606, 0.3572], ["C", "2i", 0.3057, 0.2824, 0.4892], ["O", "2i", 0.3792, 0.0298, 0.2969], ["S", "2i", 0.3124, 0.664, 0.2136], ["Cl", "2i", 0.2333, 0.9099, 0.6913], ["Cl", "2i", 0.4273, 0.7765, 0.9325]], "relaxed_in": "r²SCAN+rVV10", "before_relaxation": {"source": "a measured one from the Crystallography Open Database", "space_group": "P-1", "cell": {"a": 7.395, "b": 7.847, "c": 12.691, "alpha": 74.31, "beta": 78.23, "gamma": 63.8}, "sites": [["N", "2i", 0.1611, 0.4233, 0.19], ["N", "2i", 0.3265, 0.3718, 0.3814], ["H", "2i", 0.053, 0.252, 0.174], ["H", "2i", 0.054, 0.121, 0.887], ["H", "2i", 0.179, 0.645, 0.597], ["H", "2i", 0.206, 0.794, 0.411], ["H", "2i", 0.242, 0.522, 0.9], ["H", "2i", 0.243, 0.326, 0.637], ["H", "2i", 0.301, 0.197, 0.93], ["H", "2i", 0.331, 0.167, 0.497], ["V", "2i", 0.4363, 0.2174, 0.2522], ["C", "2i", 0.0235, 0.3779, 0.1649], ["C", "2i", 0.0428, 0.2422, 0.875], ["C", "2i", 0.1262, 0.611, 0.1715], ["C", "2i", 0.1501, 0.484, 0.8805], ["C", "2i", 0.182, 0.2922, 0.9016], ["C", "2i", 0.2109, 0.5863, 0.5415], ["C", "2i", 0.2253, 0.675, 0.4322], ["C", "2i", 0.2494, 0.393, 0.5692], ["C", "2i", 0.2832, 0.5634, 0.3548], ["C", "2i", 0.3065, 0.29, 0.4883], ["O", "2i", 0.373, 0.0424, 0.2999], ["S", "2i", 0.3123, 0.661, 0.2115], ["Cl", "2i", 0.2444, 0.9001, 0.6896], ["Cl", "2i", 0.4329, 0.7796, 0.9286]]}}, "measured": ["Measured at 293 K: a = 7.395 Å, b = 7.847 Å, c = 12.691 Å, α = 74.31°, β = 78.23° and γ = 63.80° (Kondo et al., Acta Crystallographica C, 1995; COD 2003307). The relaxed volume is 4.6% smaller. In the measured cell, the relaxed fractional coordinates put every atom but H within 0.11 Å of its measured place, and every H within 0.31 Å. A measured place of H is often rough, above all where it was found with X-rays, which hardly see H and put it too near the atom that it is bonded to."], "notes_on_the_results": {"notes": ["DFT reaches this structure both by itself and after a learned potential has taken the relaxation's first steps. No distortion of lower symmetry was looked for, except any that an order of spins or orbitals brings, so the crystal may be unstable against one.", "The lowest orders that were compared lie within 1 meV per magnetic atom of each other, so in this method the crystal would order only below about 10 K, if at all, unless other pairs of spins couple more strongly.", "The strongest bonds, judged by their lengths, form separate VC₁₀ON₂H₈SCl₂ groups, and the shortest contact between those is H–H at 2.33 Å. Between atoms other than H it is C–C at 3.31 Å.", "The formation energy is relative to N₂ molecules, H₂ molecules, bcc V, graphite, O₂ molecules, orthorhombic S₈ and Cl₂ molecules.", "The magnetic order is undecided, since the lowest states are too close to rank with confidence.", "The gap depends on the order: in r²SCAN+rVV10 and on the same k-points, another state, with a net moment of 1.0 μB per formula unit, has a gap that is 0.13 eV narrower.", "The band gap is direct, at the zone-boundary point k = (0, 0, 0.5). The valence bands are as high at the zone-boundary point k = (0, 0.5, 0.5), to within 0.01 eV. Here k is in the reciprocal axes of the conventional cell."]}, "run_times": {"relaxation_and_ground_state": ["The learned potential PET-OMat, first guess at the structure, which DFT may not use (50 atoms): 19 s on 4 vCPUs (AMD EPYC).", "r²SCAN+rVV10 single point, 26 runs: from 8 s (50 atoms, 18 k-points, spin-polarised, light settings) to 28 s (100 atoms, 9 k-points, spin-polarised, light settings) on 16 vCPUs, summing to 6.8 min.", "r²SCAN+rVV10 relaxation, 5 runs (50 atoms, spin-polarised): from 18 s (18 k-points, 2 steps) to 2.2 min (18 k-points, 12 steps) on 16 vCPUs (Intel Xeon), summing to 6.0 min.", "r²SCAN+rVV10 single point with band energies, 2 runs (50 atoms, 75 k-points, spin-polarised): 2.0 min (bands at 31 k-points) and 4.0 min (bands at 90 k-points) on 16 vCPUs (Intel Xeon).", "Together these used 5.0 vCPU-hours."]}}